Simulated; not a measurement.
{"formula": "Pd4Au3Bi2", "space_group": "C2/m", "property": "Bader charges", "method": {"name": "r²SCAN, with Bader's analysis of the density", "program": "our DFT code", "known_error": "In our tests on over 100 crystals, our DFT code's and VASP's mean charges of an element differed by 0.01 e in the median, and by about 0.3 e at most, in perchlorates, where our DFT code's match a calculation with all the electrons."}, "notes": ["Sites are numbered by element in the order of the structure's list, and are given only where an element's atoms differ by 0.05 e or more.", "A Bader charge is not an oxidation state: in a salt it's usually smaller, and in an alloy it also counts how the atoms share the space.", "Our own script averages the atoms' charges, and gives any maximum of the density on a bond between two like atoms of a non-metal or metalloid to those atoms.", "Electrons between the atoms, as in an electride, count as an atom's unless the density has a maximum there.", "The values leave out spin–orbit coupling."], "structure": {"cell": {"a": 8.045, "b": 4.628, "c": 8.817, "beta": 90.26}, "sites": [["Pd", "4i", 0.0003, 0, 0.3345], ["Pd", "4i", 0.3336, 0, 0.1187], ["Au", "2a", 0, 0, 0], ["Au", "4i", 0.3336, 0, 0.4507], ["Bi", "4i", 0.3331, 0, 0.7878]], "relaxed_in": "r²SCAN", "starting_structure": "a calculated one from the Alexandria database"}, "values": {"mean_charges_e": {"Pd": -0.16, "Au": -0.25, "Bi": 0.68}, "charges_of_unlike_sites_e": {"Pd1": -0.11, "Pd2": -0.2, "Au1": -0.31, "Au2": -0.21}, "mean_basin_volumes_Å3": {"Pd": 16.9, "Au": 19.2, "Bi": 19.5}}, "ground_state": {"method": "r²SCAN", "program": "our DFT code", "energy_above_hull_meV_per_atom": 59, "magnetic_order": "none"}, "notes_on_the_results": {"notes": ["The remaining notes are on the crystal's structure and ground state.", "The crystal's structure is within 0.1 Å of space group P-3m1."]}, "run_times": {"this_property": ["Our DFT code, r²SCAN single point with Bader charges (9 atoms, 605 k-points): 14 s on 16 vCPUs (AMD EPYC)."]}}